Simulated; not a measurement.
{"formula": "Ag5CuF8", "space_group": "Cm", "property": "magnetic ordering temperature, exchange couplings and magnons", "method": {"name": "r²SCAN+U (U = 3 eV on Cu) fit to collinear orders' energies, with a classical Monte Carlo", "program": "The DFT code and UppASD 6.0.2", "known_error": "Our tests had too few crystals with such spins to give its error."}, "notes": ["The couplings are from the energies of collinear orders, with the relaxed crystal held. 32 runs were made, in cells of up to 56 atoms. The k-meshes have 30 to 60 points.", "The Curie–Weiss temperature is much rougher than an ordering temperature, and can have the wrong sign where couplings compete.", "With the same couplings, quantum spins S would have mean-field and Curie–Weiss temperatures (S + 1)/S times as large as these classical ones.", "With a U the couplings and magnons may still be too strong. Classical spins order too low, which can hide that in the temperature.", "An element's sites are numbered as they come in the structure.", "The remaining notes are on the crystal's structure and ground state.", "r²SCAN+U can choose the wrong magnetic order, or give one to a crystal that really has none.", "Where Cu is beyond divalent, the gap and the moments can be false: r²SCAN with a U gave both to LaCuO₃, whose films are paramagnetic metals (Wang et al., arXiv:2504.07369, 2025).", "With a U, an order of the d orbitals can distort a crystal far more than it really does."], "caution": "Some of these results are doubtful; see the notes after them.", "values": {"neel_temperature_K": null}, "structure": {"cell": {"a": 10.453, "b": 6.944, "c": 6.854, "beta": 129.51}, "sites": [["Ag", "2a", 0, 0, 0], ["Ag", "2a", 0.0139, 0, 0.5425], ["Ag", "2a", 0.3884, 0, 0.1572], ["Ag", "4b", 0.2614, 0.2569, 0.5432], ["Cu", "2a", 0.6335, 0, 0.9097], ["F", "2a", 0.3142, 0, 0.3817], ["F", "2a", 0.3694, 0, 0.8288], ["F", "2a", 0.6634, 0, 0.6604], ["F", "2a", 0.6954, 0, 0.2421], ["F", "4b", 0.1021, 0.2269, 0.8687], ["F", "4b", 0.4426, 0.3, 0.2093]], "relaxed_in": "r²SCAN+U (U = 3 eV on Cu)", "starting_structure": "a calculated one from the Alexandria database"}, "ground_state": {"method": "r²SCAN+U", "program": "dft", "energy_above_hull_meV_per_atom": 36, "magnetic_order": "antiferromagnetic"}, "notes_on_the_results": {"notes": ["Without a U, this fit gave KCuF₃ five times its measured temperature, so with spins on Cu none of the figures below is given as a value.", "They are fitted to E = −Σ J e·e over pairs of unit vectors, so a positive J favours parallel spins. There are 20 couplings, out to 7.0 Å, which take in those of longer bonds. Of the couplings, 2 are too small to tell from none, and taken as none. The fit misses the energies by 0.05 meV per spin, where those energies span 7.9 meV per spin. The spins are Ag3 1.0 and Cu 1.0 μB, by the orders' net moments. Divalent silver is like divalent copper, for which KCuF₃ came out over four times too warm, and it has hardly been tested here.", "The chief couplings in meV, each with the first atom's number of such neighbours and how their spins lie: Ag3–Cu +0.41 (1 at 3.87 Å, parallel), +0.22 (2 at 4.04 Å, half opposed), +0.13 (1 at 4.04 Å, opposed), −0.63 (1 at 6.94 Å, opposed), −0.54 (1 at 6.94 Å, parallel), −0.53 (1 at 6.94 Å, opposed), −0.54 (1 at 7.04 Å, parallel); Ag3–Ag3 −0.39 (2 at 6.27 Å, parallel), −0.31 (2 at 6.27 Å, opposed), −0.21 (2 at 6.39 Å, opposed), −0.20 (2 at 6.39 Å, parallel), −2.54 (2 at 6.85 Å, opposed), −2.74 (2 at 6.94 Å, opposed); Cu–Cu −0.12 (2 at 6.27 Å, opposed), −0.05 (2 at 6.39 Å, opposed), −0.52 (2 at 6.85 Å, opposed), −0.57 (2 at 6.94 Å, opposed).", "All of one atom's couplings add up to: Ag3 +10.8, Cu +2.87 meV. In such a sum each counts as positive where it favours this order. In the model, parallel spins lie 7.9 meV per spin above this order, with the structure held.", "This order isn't quite stable in the model, but cooling it in UppASD finds nothing that is lower by a thousandth of its energy.", "In a classical Monte Carlo (UppASD) it orders at 23 K, against 41 K in mean field. In one direction the order has next to no stiffness, so the Monte Carlo's figure depends much on the shape of the sample that was simulated, and isn't given as a value. The Curie–Weiss temperature is −34 K for these classical spins.", "Magnons, by UppASD's linear spin-wave theory without anisotropy: their band is 24 meV wide, and long waves travel at 7.8 km/s in the fastest direction. The long waves' speed in the slowest direction couldn't be settled.", "The remaining notes are on the crystal's structure and ground state.", "The crystal's relaxation began in space group F-43m with 14 atoms in the primitive cell, and didn't keep that symmetry.", "Another structure of this formula, one from Alexandria in space group I-4, lies 21 meV per atom below the crystal.", "The crystal has moments on Ag, which has no U, and in our tests on such compounds the gap in r²SCAN+U was typically a third of HSE06's."]}, "run_times": {"this_property": ["r²SCAN+U single point, 32 runs (spin-polarised): from 39 s (28 atoms, 60 k-points) to 6.5 min (56 atoms, 36 k-points) on 16 vCPUs, summing to 71 min.", "UppASD, classical Heisenberg Monte Carlo temperature scan with the model's ground state and spin waves (4 spins and 36 couplings per cell, supercells of some thousands of spins): 28 s on 16 vCPUs (AMD EPYC).", "Together these used 19 vCPU-hours."]}}